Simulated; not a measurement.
{"material": "amorphous SiO₂/largely crystalline HfO₂ with an oxide layer of 50% La and 50% Lu, at 3.6×10¹⁴ cations/cm²", "family": "thinner and thicker dipole layers between amorphous silica and largely crystalline hafnia", "design": {"dopant": "Lu", "codopant": "La", "share": 50, "cations": 4}, "added_cations_1e14_per_cm2": {"La": 1.81, "Lu": 1.81}, "method": "Learned potentials made this structure. NEP89 quenched the two films, and PET-MAD relaxed them, and then, with every mass set to 25 u, melted the middle of the stack at 5000 K, held it at 3200 K for 4.5 ps, cooled it to 1400 K in 9 ps and then to 100 K, and relaxed it. r²SCAN at 500 eV (PAW, Γ point, dipole correction) then relaxed it for up to 12 steps, towards 0.12 eV/Å. Atoms tagged 0 stayed where the potentials put them, and those tagged 2 moved as one body. The undoped stacks' and crystalline oxides' values were calculated beforehand in the DFT code, with the same PAW files. A threshold shift is the vacuum step of a blank, which is the same stack with a layer of HfO₂, less this stack's. The blank's layer has as many cations as this one. What HSE06 adds to the blank is taken from a blank with eight. No cell was tested for whether bonds still join the silica to the hafnia.", "check_against_measurements": "At this dose the method failed its check. With La, Al and Y, mean shifts from the blank were 0.165 V off, where predicting no shift gives 0.166, though the three came out in the measured order. From the stack with no layer, which wasn't the check's zero, they were 0.05 V off. The measured values were interpolated or scaled from other doses, and the other elements and quantities are unchecked at this one. Measured with La alone, in other stacks: −55 mV for each 10¹⁴/cm² (Suarez-Segovia et al., IEEE Electron Device Letters), and −0.35 V from a cap of unknown dose (Sato et al., VLSI Symposium 2008). No measured shift was compared for Lu.", "limits": "There is no silicon channel, gate metal or fixed charge, and the layer was put at the interface by hand. The potentials have no explicit long-range electrostatics. PET-MAD's energies favour large dipoles more than r²SCAN's do, so it probably exaggerates differences between layers. The slab's free faces can set its gap. The melt's height is fixed by an assumed volume for each oxide, which the added thickness mostly repeats.", "note": "This is one small glass. Its step scatters from glass to glass by 0.6 to 1.2 V, depending on the layer, so only the mean of many is a prediction. A state's shares are as the DFT code divides it among the atoms, and another division would give other shares.", "zero_of_the_shifts": "The blank only adds HfO₂ to HfO₂, which should shift nothing, yet its vacuum step lies 0.21 ± 0.05 V from that of the stack with no layer, for an unknown cause. So the zero of these shifts is unsure by about that much, and those from the blank were mostly more negative than the measured ones.", "threshold_shift_of_all_cells_V": {"mean": -0.319, "standard_error": 0.07, "cells": 128, "mean_from_the_stack_with_no_layer": -0.106}, "r2SCAN": {"vacuum_step_hafnia_less_silica_eV": -0.86, "slab_gap_eV": 4.096, "highest_filled_state_shares": {"O": 0.9, "Si": 0.0, "Hf": 0.05, "Lu": 0.05, "La": 0.0}, "lowest_empty_state_shares": {"O": 0.39, "Si": 0.0, "Hf": 0.6, "Lu": 0.0, "La": 0.0}, "threshold_shift_V": -0.515, "largest_force_left_eV_per_angstrom": 0.049, "dopants": {"La": {"effective_coordination_number": 5.04, "oxygen_bond_angstrom": 2.432, "share_of_its_oxygens_on_Si": 0.22, "share_of_its_oxygens_on_Hf": 0.67}, "Lu": {"effective_coordination_number": 4.46, "oxygen_bond_angstrom": 2.144, "share_of_its_oxygens_on_Si": 0.33, "share_of_its_oxygens_on_Hf": 0.67}}, "Si_O_Si_bridges": 44, "oxygens_on_one_Si": 8, "O_O_bonds": 0}, "structure_from_the_learned_potentials": {"cell_angstrom": [10.5, 10.5, 28.0], "elements": "O O O O Si O O Si O O O Si O O Si O O Si O O O O O O O O O O Si O Si O Si O O Si O Si O O O O Si O Si O O Si O O Si Si Si O O Si O O O O O Si Si O Si Si O Si Si Si O O O O O O O O O O Hf Hf Hf Hf Hf O Hf O O Hf Hf O O O O O O O O Hf O O O Hf Hf O Hf O O Hf Hf O Hf O O Hf O O O O O O Hf O O Hf Hf Hf O O Hf Hf Hf O Hf O O O O O O O O O O O O Lu Lu O O La La O", "tags": "0100001010110000100011001011011001110111011010101010100011111110001101102121212122212111221212222211221212211112222121111221121121112222111112211111111111", "positions_angstrom": [[1.927, 1.31, 7.696], [8.623, 8.631, 12.825], [3.949, 4.829, 5.925], [0.362, 1.265, 5.575], [1.901, 1.433, 6.063], [4.692, 8.739, 5.441], [6.986, 6.644, 12.283], [2.369, 4.428, 6.055], [1.304, 1.346, 12.095], [0.579, 6.617, 7.498], [0.372, 6.5, 11.82], [8.871, 1.502, 15.262], [9.398, 4.539, 7.276], [5.057, 4.369, 8.125], [8.849, 8.543, 6.12], [2.846, 0.21, 5.548], [0.864, 9.146, 12.001], [0.757, 1.27, 8.812], [10.086, 7.746, 5.399], [2.122, 8.178, 5.92], [9.401, 0.347, 11.733], [8.741, 4.876, 11.406], [7.41, 8.107, 5.488], [7.438, 3.297, 8.501], [5.337, 2.724, 10.137], [5.612, 6.641, 6.734], [4.833, 7.889, 9.613], [2.423, 7.7, 10.453], [5.364, 5.053, 6.694], [0.63, 3.949, 11.981], [4.651, 2.754, 11.616], [6.166, 9.104, 7.559], [8.04, 3.655, 7.024], [3.09, 3.257, 11.46], [0.172, 5.105, 9.604], [8.883, 8.091, 9.29], [9.86, 1.13, 8.008], [0.464, 0.147, 11.405], [4.519, 1.187, 11.994], [0.98, 2.544, 9.814], [2.357, 2.89, 5.501], [8.175, 9.278, 10.118], [7.505, 5.9, 10.982], [6.804, 4.389, 6.213], [1.574, 2.767, 11.325], [1.598, 4.3, 7.51], [4.281, 9.146, 11.808], [5.981, 8.136, 6.251], [6.714, 10.311, 11.936], [1.528, 5.65, 5.3], [5.204, 10.39, 11.343], [9.491, 1.085, 6.42], [6.082, 3.834, 9.255], [8.904, 10.156, 5.969], [3.611, 9.394, 7.747], [0.962, 7.053, 5.981], [5.525, 3.573, 12.674], [10.423, 8.035, 9.78], [8.144, 6.747, 9.756], [0.856, 0.03, 9.844], [6.366, 5.033, 10.279], [8.187, 9.722, 11.696], [3.972, 7.73, 11.023], [8.875, 8.168, 7.694], [4.966, 9.235, 8.638], [0.256, 5.11, 8.014], [4.066, 6.595, 12.131], [10.307, 5.097, 11.155], [3.306, 9.262, 6.147], [0.94, 7.804, 10.98], [5.207, 10.436, 9.699], [8.444, 2.309, 6.2], [2.504, 6.597, 22.638], [8.019, 0.709, 16.578], [2.5, 1.348, 22.641], [6.016, 0.614, 18.904], [6.002, 9.037, 22.697], [7.87, 5.634, 16.996], [4.249, 1.387, 20.687], [0.598, 10.203, 17.097], [9.503, 5.226, 21.166], [4.252, 2.64, 22.271], [0.753, 7.889, 22.268], [9.261, 4.063, 17.5], [7.751, 7.89, 22.268], [9.355, 0.05, 18.987], [0.803, 6.567, 18.578], [2.085, 2.404, 17.682], [7.751, 1.39, 20.686], [0.752, 2.639, 22.269], [0.801, 1.057, 18.481], [2.503, 9.038, 22.7], [9.782, 7.781, 18.151], [0.754, 4.111, 20.88], [0.748, 1.388, 20.685], [2.503, 3.788, 22.698], [9.501, 6.594, 22.639], [7.749, 6.639, 20.684], [2.564, 4.608, 15.17], [9.305, 9.399, 16.991], [6.0, 6.596, 22.638], [9.502, 3.785, 22.692], [2.487, 5.254, 19.0], [2.505, 10.476, 21.172], [7.474, 7.118, 14.212], [6.002, 1.347, 22.641], [6.002, 5.226, 21.168], [7.381, 3.316, 18.031], [7.504, 8.681, 17.735], [7.849, 6.896, 18.556], [5.989, 4.614, 16.968], [7.752, 9.362, 20.881], [6.002, 10.476, 21.171], [9.503, 9.034, 22.692], [6.003, 3.788, 22.695], [7.827, 1.46, 18.599], [4.25, 6.637, 20.682], [9.784, 0.203, 14.903], [4.942, 8.448, 17.906], [2.556, 0.258, 19.11], [6.03, 5.806, 18.922], [4.252, 4.11, 20.881], [4.252, 7.888, 22.268], [9.605, 2.842, 15.888], [9.759, 2.522, 18.621], [7.753, 2.64, 22.269], [4.097, 1.394, 18.307], [7.004, 3.84, 14.008], [4.252, 9.36, 20.882], [4.201, 5.788, 16.892], [2.7, 4.238, 17.145], [4.074, 6.951, 18.574], [9.504, 10.476, 21.169], [0.756, 9.362, 20.882], [2.503, 5.225, 21.168], [7.752, 4.112, 20.88], [1.393, 7.318, 14.434], [2.269, 7.75, 18.253], [8.553, 5.276, 14.189], [6.28, 3.192, 15.658], [0.609, 5.118, 17.052], [9.502, 1.344, 22.641], [0.751, 6.637, 20.684], [8.034, 2.072, 14.016], [4.488, 3.363, 17.779], [6.076, 5.611, 14.874], [9.426, 5.427, 19.099], [5.892, 9.618, 16.555], [10.448, 8.882, 14.074], [9.026, 8.034, 15.393], [4.41, 0.558, 16.659], [3.942, 6.623, 14.428], [0.454, 5.291, 14.542], [5.956, 8.267, 14.858]]}, "structure_after_r2SCAN": {"cell_angstrom": [10.5, 10.5, 28.0], "elements": "O O O O Si O O Si O O O Si O O Si O O Si O O O O O O O O O O Si O Si O Si O O Si O Si O O O O Si O Si O O Si O O Si Si Si O O Si O O O O O Si Si O Si Si O Si Si Si O O O O O O O O O O Hf Hf Hf Hf Hf O Hf O O Hf Hf O O O O O O O O Hf O O O Hf Hf O Hf O O Hf Hf O Hf O O Hf O O O O O O Hf O O Hf Hf Hf O O Hf Hf Hf O Hf O O O O O O O O O O O O Lu Lu O O La La O", "tags": "0100001010110000100011001011011001110111011010101010100011111110001101102121212122212111221212222211221212211112222121111221121121112222111112211111111111", "positions_angstrom": [[1.927, 1.31, 7.696], [8.664, 8.628, 12.805], [3.949, 4.829, 5.925], [0.362, 1.265, 5.575], [1.901, 1.433, 6.063], [4.692, 8.739, 5.441], [7.033, 6.653, 12.229], [2.369, 4.428, 6.055], [1.259, 1.328, 12.084], [0.579, 6.617, 7.498], [0.319, 6.487, 11.797], [8.853, 1.57, 15.112], [9.398, 4.539, 7.276], [5.057, 4.369, 8.125], [8.849, 8.543, 6.12], [2.846, 0.21, 5.548], [0.857, 9.14, 11.966], [0.757, 1.27, 8.812], [10.086, 7.746, 5.399], [2.122, 8.178, 5.92], [9.368, 0.322, 11.623], [8.721, 4.81, 11.364], [7.41, 8.107, 5.488], [7.438, 3.297, 8.501], [5.316, 2.681, 10.103], [5.612, 6.641, 6.734], [4.812, 7.867, 9.568], [2.396, 7.659, 10.443], [5.364, 5.053, 6.694], [0.624, 3.94, 11.967], [4.632, 2.706, 11.585], [6.166, 9.104, 7.559], [8.04, 3.655, 7.024], [3.072, 3.21, 11.428], [0.185, 5.1, 9.598], [8.857, 8.051, 9.284], [9.86, 1.13, 8.008], [0.44, 0.13, 11.365], [4.501, 1.144, 11.986], [0.948, 2.544, 9.809], [2.357, 2.89, 5.501], [8.087, 9.191, 10.114], [7.507, 5.865, 10.94], [6.804, 4.389, 6.213], [1.551, 2.742, 11.319], [1.598, 4.3, 7.51], [4.261, 9.087, 11.786], [5.981, 8.136, 6.251], [6.694, 10.257, 11.965], [1.528, 5.65, 5.3], [5.191, 10.342, 11.355], [9.491, 1.085, 6.42], [6.07, 3.807, 9.251], [8.904, 10.156, 5.969], [3.611, 9.394, 7.747], [0.962, 7.053, 5.981], [5.505, 3.542, 12.617], [10.394, 8.041, 9.776], [8.163, 6.663, 9.687], [0.889, 0.019, 9.819], [6.345, 5.002, 10.28], [8.168, 9.686, 11.674], [3.96, 7.681, 10.973], [8.875, 8.168, 7.694], [4.966, 9.235, 8.638], [0.256, 5.11, 8.014], [4.098, 6.519, 12.037], [10.283, 5.071, 11.136], [3.306, 9.262, 6.147], [0.915, 7.789, 10.968], [5.212, 10.413, 9.712], [8.444, 2.309, 6.2], [2.462, 6.701, 22.481], [7.994, 0.794, 16.429], [2.457, 1.452, 22.484], [5.976, 0.702, 18.721], [5.959, 9.141, 22.54], [7.839, 5.738, 16.839], [4.206, 1.491, 20.53], [0.574, 10.279, 16.944], [9.46, 5.33, 21.01], [4.21, 2.744, 22.114], [0.711, 7.993, 22.112], [9.229, 4.148, 17.343], [7.708, 7.994, 22.111], [9.318, 0.148, 18.833], [0.767, 6.645, 18.422], [2.055, 2.468, 17.514], [7.709, 1.494, 20.529], [0.71, 2.743, 22.112], [0.77, 1.142, 18.325], [2.46, 9.142, 22.543], [9.745, 7.889, 18.097], [0.711, 4.215, 20.724], [0.706, 1.492, 20.528], [2.46, 3.893, 22.541], [9.458, 6.698, 22.482], [7.707, 6.743, 20.527], [2.568, 4.646, 15.051], [9.282, 9.474, 16.914], [5.958, 6.7, 22.482], [9.46, 3.889, 22.535], [2.447, 5.336, 18.854], [2.462, 10.58, 21.015], [7.531, 7.145, 14.175], [5.959, 1.451, 22.484], [5.959, 5.33, 21.011], [7.358, 3.427, 17.924], [7.468, 8.76, 17.604], [7.813, 6.973, 18.415], [5.967, 4.679, 16.83], [7.709, 9.467, 20.724], [5.96, 10.58, 21.014], [9.46, 9.138, 22.535], [5.96, 3.892, 22.538], [7.789, 1.566, 18.448], [4.207, 6.741, 20.525], [9.768, 0.284, 14.752], [4.909, 8.523, 17.745], [2.51, 0.341, 18.956], [5.993, 5.885, 18.773], [4.209, 4.214, 20.724], [4.209, 7.992, 22.112], [9.584, 2.904, 15.745], [9.724, 2.613, 18.463], [7.71, 2.744, 22.112], [4.049, 1.458, 18.136], [7.013, 3.887, 13.895], [4.21, 9.465, 20.725], [4.18, 5.856, 16.749], [2.678, 4.3, 17.013], [4.038, 7.032, 18.417], [9.461, 10.58, 21.012], [0.713, 9.466, 20.725], [2.46, 5.329, 21.012], [7.709, 4.216, 20.723], [1.469, 7.368, 14.323], [2.23, 7.807, 18.049], [8.585, 5.31, 14.117], [6.346, 3.233, 15.56], [0.576, 5.191, 16.899], [9.46, 1.448, 22.484], [0.708, 6.741, 20.527], [8.034, 2.127, 13.846], [4.459, 3.423, 17.618], [6.082, 5.642, 14.771], [9.388, 5.505, 18.94], [5.88, 9.72, 16.418], [10.521, 8.941, 14.062], [9.091, 8.059, 15.335], [4.346, 0.625, 16.486], [3.958, 6.72, 14.336], [0.48, 5.332, 14.416], [5.997, 8.304, 14.774]]}, "run_times": ["melt and quench of 2 cells with the learned potential PET-MAD, 64 runs (154 atoms): 2,233 to 4,545 s each on 4 vCPUs (AMD EPYC, Intel Xeon).", "r²SCAN relaxation, 128 runs (154 atoms): 103 to 852 s each on 16 vCPUs (AMD EPYC, Intel Xeon).", "HSE06 single point, 4 runs (154 atoms): 422 to 694 s each on 16 vCPUs (AMD EPYC)."]}